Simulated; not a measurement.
{"formula": "CsAgHfTe3", "space_group": "P2_1/m", "property": "point defect", "of": {"defect": "interstitial H"}, "method": {"name": "HSE06 supercell at one k-point, with the atoms held where r²SCAN+rVV10 left them after a search in PBEsol, and corrected for its size", "program": "VASP 6.6.1, with our DFT code for the band gap and the permittivities, and pydefect 0.10.1 for the correction", "known_error": "Hydrogen's levels were 0.09 eV from measured ones on average in eight semiconductors."}, "notes": ["Charges from +1 to −1 were calculated, in a supercell of 48 atoms whose images lie 11.3 Å apart. There, at one mean-value k-point, away from Γ, VASP relaxed eleven defect structures with PBEsol, and then, with r²SCAN+rVV10, the best at each charge that the defect held. A relaxation stops, often at its first step in the second functional, once it is predicted to gain under 4 meV more in the first or 8 meV in the second, and that gain is counted. One that runs out of steps may have up to 50 meV left. The size correction (after Kumagai and Oba) uses a static permittivity of 8 to 24 by axis, from our DFT code's perturbation theory with r²SCAN. That functional gives this crystal a direct gap of only 0.49 eV, so the permittivity is a rough one, from a coarse k-mesh that avoids the points of high symmetry.", "Only its likeliest places were calculated, so a lower one may have been missed. Only the nearest neighbours are listed, so longer bonds may be left out.", "The remaining notes are on the crystal's structure and ground state.", "r²SCAN+rVV10 puts Cu's and Ag's filled d levels too high, so such a compound's gap is typically 0.6 to 1.1 eV too narrow, and can close.", "With spin–orbit coupling a gap in r²SCAN+rVV10 is usually too narrow, so it needn't be nearer the real one than the gap without."], "caution": "Some of these results are doubtful; see the notes after them.", "values": {"host_band_gap_eV": 0.77}, "structure": {"cell": {"a": 9.495, "b": 4.231, "c": 10.968, "beta": 113.51}, "sites": [["Cs", "2e", 0.2496, 0.25, 0.2774], ["Ag", "2e", 0.0723, 0.25, 0.6004], ["Hf", "2e", 0.6935, 0.25, 0.1632], ["Te", "2e", 0.1119, 0.25, 0.8663], ["Te", "2e", 0.5338, 0.25, 0.8705], ["Te", "2e", 0.7472, 0.25, 0.4348]], "relaxed_in": "r²SCAN+rVV10", "starting_structure": "a calculated one, made by putting other elements into a structure from the Materials Project or the Crystallography Open Database and relaxing it with the learned potential PET-OMat"}, "ground_state": {"method": "r²SCAN+rVV10", "program": "our DFT code", "energy_above_hull_meV_per_atom": 0, "magnetic_order": "none"}, "notes_on_the_results": {"notes": ["VASP then ran HSE06 on two of the defect's structures and on the perfect cell, with the atoms held. Those are the states that were stable in r²SCAN or might become so, and the hybrid hasn't tested any other charge. The valence-band top is the perfect cell's highest level, moved by r²SCAN's step from its k-point to the true top, and the gap of 0.8 eV is HSE06's by our DFT code. These values leave out spin–orbit coupling, which narrows the ground state's gap by 0.13 eV.", "As the Fermi level rises through the gap, the defect's charge seems to go from +1 to −1. (+1/−1) isn't settled: at a charge of 0, the search for a trapped hole found only one that has at most a quarter of its orbital on any one atom, and whose depth this method can't give. Whatever that state's energy, the charges +1 and −1 cross 0.28 eV above the valence-band top and 0.49 eV below the conduction-band bottom, so the acceptor level is at least that deep. The charge of +1 may not be stable at all, since the state at a charge of 0 may lie lower.", "Counting from the valence-band top, the study from r²SCAN+rVV10's energies, in the same gap, has (+1/−1) unsettled at 0.19 eV.", "At a charge of +1, it has 1 Te at 1.70 Å. At a charge of −1, it has 1 Hf at 1.83 Å."]}, "run_times": {"this_property": ["Our DFT code, r²SCAN single point (12 atoms, 24 k-points): 13 s on 4 vCPUs (Intel Xeon).", "Our DFT code, r²SCAN single point (12 atoms, 120 k-points): 12 s on 16 vCPUs (Intel Xeon).", "Our DFT code, r²SCAN single point with band energies (12 atoms, 60 k-points, bands at 118 k-points): 37 s on 16 vCPUs (Intel Xeon).", "Our DFT code, r²SCAN single point with band energies, 2 runs (12 atoms): 26 s (48 k-points, bands at 4 k-points) and 41 s (60 k-points, bands at 21 k-points) on 4 vCPUs (Intel Xeon).", "Our DFT code, HSE06 single point, 2 runs (12 atoms, 48 k-points): 2.1 to 2.3 min each on 32 vCPUs (Intel Xeon).", "Our DFT code, r²SCAN DFPT permittivity and Born charges with their ground state (12 atoms, 30 k-points): 3.0 min on 16 vCPUs (AMD EPYC).", "Our DFT code, r²SCAN DFPT Γ-point phonons with their ground state (12 atoms, 30 k-points): 29 min on 16 vCPUs (Intel Xeon).", "pydefect, finite-size charge corrections, 22 runs: 2 to 4 s each on 4 vCPUs (Intel Xeon), summing to 51 s.", "Its runs, timed or not, include those on the perfect crystal, and the semilocal search for the defect's structures."]}}